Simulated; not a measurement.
{"formula": "Co3InSnS2", "space_group": "R-3m", "property": "Seebeck coefficient against doping and temperature", "of": {"carriers": "holes"}, "method": {"name": "Boltzmann equation at a constant relaxation time, on r²SCAN's bands with spin–orbit coupling", "program": "The DFT code and BoltzTraP2 26.3.1", "known_error": "In our tests on 18 doped crystals with gaps under 1 eV in r²SCAN, it missed 76 measured coefficients by 24 μV/K in the median, and nine in ten by under 100."}, "notes": ["BoltzTraP2 interpolated the bands from 250 k-points that symmetry leaves distinct, and misses further points near the edges by about 1 meV.", "The undoped values hang on the gap, and the coefficient above all on the assumption that electrons and holes have the same relaxation time.", "Each mass is that of one parabolic band with as many holes and the same conductivity or Seebeck coefficient. Those are of the holes alone, and count the undoped crystal's own among them.", "The values without an axis are for grains of all orientations side by side.", "While one sign of carrier conducts, the coefficient depends on how the relaxation time changes with energy, and not on its length. The second set of values has scattering in proportion to the density of states, which in doped crystals missed measurements by more, nearly always falling short, and sometimes had the wrong sign.", "Doping only moves the Fermi level in the static crystal's bands, which is crude at 10²¹ per cm³. Phonon drag and polarons are left out, and whether the crystal can be so doped or so heated isn't calculated.", "The remaining notes are on the crystal's structure and ground state.", "r²SCAN puts the magnetic metals Cr, Fe and Co too low in energy beside many of their compounds, so this crystal's energy above the hull may be too high."], "caution": "Some of these results are doubtful; see the notes after them.", "values": {"net_doping_per_cm3": [1e+18, 1e+19, 1e+20, 1e+21], "seebeck_coefficient_microvolt_per_K": {"300 K": [245, 374, 207, 65], "600 K": [73, 93, 200, 118], "900 K": [34, 38, 75, 140]}, "seebeck_coefficient_with_scattering_by_density_of_states_microvolt_per_K": {"300 K": [420, 340, 161, 28], "600 K": [218, 221, 203, 62], "900 K": [137, 138, 142, 89]}, "seebeck_coefficient_by_axis_microvolt_per_K": {"a": {"300 K": [264, 378, 209, 69], "600 K": [68, 90, 203, 126], "900 K": [28, 32, 72, 150]}, "c": {"300 K": [228, 371, 205, 62], "600 K": [77, 97, 197, 111], "900 K": [40, 44, 78, 130]}}, "conductivity_over_relaxation_time_1e18_per_ohm_m_s": {"300 K": [0.09, 0.3, 2.8, 24], "600 K": [2.2, 2.2, 3.4, 21], "900 K": [7.2, 7.2, 7.7, 18]}, "conductivity_over_relaxation_time_by_axis_1e18_per_ohm_m_s": {"a": {"300 K": [0.063, 0.21, 2.0, 18], "600 K": [1.6, 1.6, 2.5, 16], "900 K": [5.6, 5.6, 5.9, 14]}, "c": {"300 K": [0.15, 0.47, 4.4, 37], "600 K": [3.3, 3.4, 5.2, 32], "900 K": [10, 10, 11, 26]}}, "undoped_seebeck_coefficient_microvolt_per_K": {"300 K": 142, "600 K": 70, "900 K": 33}, "undoped_seebeck_coefficient_with_scattering_by_density_of_states_microvolt_per_K": {"300 K": 414, "600 K": 218, "900 K": 137}, "undoped_seebeck_coefficient_by_axis_microvolt_per_K": {"a": {"300 K": 165, "600 K": 66, "900 K": 27}, "c": {"300 K": 122, "600 K": 74, "900 K": 40}}, "undoped_conductivity_over_relaxation_time_1e18_per_ohm_m_s": {"300 K": 0.08, "600 K": 2.2, "900 K": 7.2}, "undoped_conductivity_over_relaxation_time_by_axis_1e18_per_ohm_m_s": {"a": {"300 K": 0.055, "600 K": 1.6, "900 K": 5.6}, "c": {"300 K": 0.13, "600 K": 3.3, "900 K": 10}}, "undoped_carriers_of_each_sign_per_cm3": {"300 K": 1.9e+18, "600 K": 5.8e+19, "900 K": 2.4e+20}, "fermi_level_below_the_valence_band_top_eV": {"300 K": [-0.09, -0.05, 0.01, 0.15], "600 K": [-0.07, -0.07, -0.03, 0.12], "900 K": [-0.06, -0.06, -0.04, 0.08]}, "conductivity_mass_in_electron_masses": {"300 K": [0.99, 0.99, 1.0, 1.2], "600 K": [1.1, 1.1, 1.1, 1.3], "900 K": [1.5, 1.5, 1.5, 1.7]}, "seebeck_mass_in_electron_masses": {"300 K": [2.2, 2.2, 2.2, 2.2], "600 K": [2.2, 2.2, 2.2, 2.2], "900 K": [2.3, 2.3, 2.3, 2.2]}, "highest_power_factor_over_relaxation_time_1e10_W_per_m_K2_s": {"300 K": 13, "600 K": 31, "900 K": 35}, "doping_at_that_power_factor_per_cm3": {"300 K": 3e+20, "600 K": 7e+20, "900 K": 1e+21}, "seebeck_coefficient_at_that_power_factor_microvolt_per_K": {"300 K": 140, "600 K": 142, "900 K": 140}, "gap_of_these_bands_eV": 0.25}, "structure": {"cell": {"a": 5.252, "c": 13.528}, "sites": [["Co", "9d", 0.5, 0, 0.5], ["In", "3a", 0, 0, 0], ["Sn", "3b", 0, 0, 0.5], ["S", "6c", 0, 0, 0.279]], "relaxed_in": "r²SCAN", "starting_structure": "a calculated one from the Materials Project"}, "ground_state": {"method": "r²SCAN", "program": "dft", "energy_above_hull_meV_per_atom": 34, "magnetic_order": "none"}, "notes_on_the_results": {"notes": ["The undoped crystal's own electrons and holes change the coefficient by 10 μV/K or more up to 10¹⁹ per cm³ at 300 K, up to 10²⁰ at 600 K and up to 10²¹ at 900 K, and the second set's often at heavier doping and lower temperature too. Those values hang on the gap, and on giving electrons and holes the same relaxation time. r²SCAN usually makes a gap too narrow. HSE06 gives these bands a gap of 0.62 eV.", "The bands have a gap of 0.25 eV, against a gap of 0.25 eV without spin–orbit coupling.", "Within 0.3 eV of their top, the valence bands have maxima at the zone-boundary point k = (0.5, 0, 0.5) (3 valleys) and at the zone-boundary point k = (0, 0, 1.5) (one valley, 0.17 eV lower). Here k is in the reciprocal axes of the conventional cell. Valleys with a barrier of under 15 meV between them count as one.", "The highest power factor is sought among the dopings of 10¹⁷ to 10²¹ per cm³ that give the coefficient the carriers' own sign, and leave the Fermi level within 0.5 eV of the gap. At 900 K it is still rising at one of those limits.", "The remaining notes are on the crystal's structure and ground state.", "In r²SCAN, a gap as narrow as this crystal's is often half the real one, or less."]}, "run_times": {"this_property": ["r²SCAN+SOC single point with band energies, 3 runs (7 atoms, 6×6×6 k-mesh): from 9 s (bands at 44 k-points) to 27 s (bands at 210 k-points) on 16 vCPUs (AMD EPYC), summing to 50 s.", "BoltzTraP2, band interpolation and Boltzmann transport (7 atoms, 11 bands, 250 irreducible k-points): 8 s on 4 vCPUs (AMD EPYC).", "BoltzTraP2, band interpolation and search for valleys (7 atoms, 11 bands, 250 irreducible k-points): 3 s on 4 vCPUs (AMD EPYC).", "Together these used 14 vCPU-minutes."]}}